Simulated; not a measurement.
{"formula": "NiB2S4O16", "space_group": "C2/c", "property": "band gap and magnetic moments under pressure", "method": {"name": "r²SCAN+U (U = 2.4 eV on Ni), from cells of slightly less and more volume with the shape and atoms relaxed, at 0 K", "program": "dft", "known_error": "In our tests of r²SCAN on nine mostly stiff crystals without moments, the gap's dE/d ln V was on average 1.0 eV from the measured one and its dE/dP 7 meV per GPa, though a soft crystal's error per GPa can be many times that, and those tests say nothing of a magnet's slopes."}, "notes": ["The remaining notes are on the crystal's structure and ground state.", "In our tests on oxides of divalent Mn or Ni, the gap in r²SCAN with a U was mostly too narrow, by up to 1.8 eV.", "r²SCAN+U can choose the wrong magnetic order, or give one to a crystal that really has none."], "caution": "Some of these results are doubtful; see the notes after them.", "values": {"gap_slope_with_pressure_meV_per_GPa": 80.5, "gap_slope_with_log_volume_eV": -2.85, "least_direct_gap_slope_with_log_volume_eV": -3.37, "log_moment_slope_with_log_volume": -0.03, "hydrostatic_bulk_modulus_GPa": 35.4}, "structure": {"cell": {"a": 17.352, "b": 5.306, "c": 14.43, "beta": 125.8}, "sites": [["Ni", "4e", 0, 0.0917, 0.25], ["B", "8f", 0.2317, 0.2249, 0.1249], ["S", "8f", 0.1308, 0.0733, 0.6685], ["S", "8f", 0.1339, 0.4149, 0.9066], ["O", "8f", 0.0753, 0.289, 0.6092], ["O", "8f", 0.0767, 0.3628, 0.3737], ["O", "8f", 0.0852, 0.1767, 0.8709], ["O", "8f", 0.0938, 0.1043, 0.21], ["O", "8f", 0.15, 0.072, 0.0923], ["O", "8f", 0.1956, 0.447, 0.8641], ["O", "8f", 0.2036, 0.4196, 0.0366], ["O", "8f", 0.2333, 0.1431, 0.7693]], "relaxed_in": "r²SCAN+U (U = 2.4 eV on Ni)", "starting_structure": "a calculated one from the Open Quantum Materials Database"}, "ground_state": {"method": "r²SCAN+U", "program": "dft", "energy_above_hull_meV_per_atom": 0, "band_gap_eV": 4.36, "magnetic_order": "ferromagnetic", "kind_of_order_is_decided_in_this_method": false}, "notes_on_the_results": {"notes": ["With 2% less and more volume (steps of 0.02 in ln V), and the shape and atoms relaxed, in the same magnetic order, the pressure changes by +0.73 and −0.68 GPa, which is a bulk modulus of 35.4 GPa. Each 1% of volume changes a by 0.20%, b by 0.32% and c by 0.30%, and the angles too.", "The r²SCAN+U gap changes by +53 meV when squeezed and by −61 meV when stretched, so dE/d ln V is −2.85 eV and dE/dP is 80.5 meV per GPa.", "The least direct gap changes by +64 meV when squeezed and by −71 meV when stretched, so its dE/d ln V is −3.37 eV and its dE/dP is 95.2 meV per GPa.", "The integral of the spin density's size, which is 0.09 μB per atom, changes by +0.05% when squeezed and by −0.07% when stretched, so d ln m/d ln V is −0.03. The net moment doesn't change.", "Its elastic constants didn't settle whether the structure is mechanically stable, and these results are for it with its symmetry kept.", "The remaining notes are on the crystal's structure and ground state.", "The magnetic order is undecided, since the lowest states are too close to rank with confidence.", "The gap depends on the order: in r²SCAN+U and on the same k-points, another state, with opposed spins and no net moment, has a gap that is 0.12 eV wider."]}, "run_times": {"this_property": ["r²SCAN+U relaxation in a fixed cell, 7 runs (46 atoms, 108 k-points, spin-polarised): from 1.9 min (4 steps) to 3.1 min (7 steps) on 16 vCPUs (AMD EPYC), summing to 19 min.", "r²SCAN+U single point with band energies, 3 runs (46 atoms, 108 k-points, spin-polarised): from 53 s (bands at 27 k-points) to 59 s (bands at 28 k-points) on 16 vCPUs (AMD EPYC), summing to 2.8 min.", "Together these used 5.7 vCPU-hours."]}}